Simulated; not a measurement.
{"formula": "C13H11N3O", "space_group": "P-1", "property": "relaxed structure and formation energy", "method": {"name": "r²SCAN+rVV10", "program": "dft", "known_error": "On molecular and organic crystals with hydrogen in our tests, none with a Hubbard U, it put 14 formation energies 0.1 eV per atom below their measured enthalpies, and made volumes 5% too small, on average. Its competing phases and elements may have used any of our builds. Put on one zero, their energies agreed within 0.13 meV per atom in nine of ten, but about one magnetic run in fifty ended in another state."}, "notes": ["The hull is built from a list of measured and predicted phases of these elements, in the same method. Most of those were relaxed by a learned potential and then loosely by DFT, which in a few left the potential's cell as it was.", "The formation energy leaves out zero-point energy, which matters with so much hydrogen, and in our tests those of compounds rich in N–H bonds lay 0.06 to 0.19 eV per atom below their measured enthalpies.", "The cohesive energy is relative to free atoms, and not to free molecules.", "An organic compound can lie far above the hull and still keep, since its bonds change only over high barriers.", "The groups are judged by their atoms' distances, and leave out bonds to metals.", "A label such as C1 counts that element's sites, in the structure's order.", "The formation energy is relative to graphite, H₂ molecules, O₂ molecules and N₂ molecules.", "Our list of phases has no other structure of this formula, so none was compared.", "In a crystal of molecules, the gap in r²SCAN+rVV10 was typically 35 to 45% narrower than by G₀W₀ in our tests."], "values": {"formation_energy_eV_per_atom": -0.071, "energy_above_hull_meV_per_atom": 202, "cohesive_energy_eV_per_atom": 5.18, "band_gap_eV": 2.82, "gap_is_direct": false, "least_direct_gap_eV": 2.91, "density_g_per_cm3": 1.43, "volume_Å3_per_atom": 9.34, "magnetic_order": "none", "covalent_groups_of_non_metals_per_formula_unit": {"C13H11N3O": 1}, "dimensions_of_bonding": 0, "is_polar": false, "nearest_neighbours_Å": {"H–N": 1.04, "C–H": 1.08, "C–N": 1.16, "C–O": 1.25, "C–C": 1.39}, "neighbours": {"C1 and C13": "3 H at 1.09 to 1.10 Å and 1 C at 1.48 to 1.50 Å", "C2, C3, C4 and C5": "3 C at 1.39 to 1.50 Å", "C6 and C10": "1 H at 1.08 to 1.09 Å and 2 C at 1.39 to 1.40 Å (C–C–C 119 to 122°)", "C7": "1 O at 1.25 Å, 1 N at 1.38 Å and 1 C at 1.43 Å", "C8": "1 N at 1.16 Å and 1 C at 1.41 Å (N–C–C 179°)", "C9": "1 N at 1.35 Å and 2 C at 1.39 and 1.48 Å", "C11 and C12": "1 H at 1.09 Å, 1 N at 1.33 to 1.34 Å and 1 C at 1.39 to 1.40 Å (N–C–C 123 to 125°)", "H1, H2, H3, H4, H5, H6, H7, H8, H9 and H11": "1 C at 1.08 to 1.10 Å", "H10": "1 N at 1.04 Å, facing 1 O at 1.69 Å (N–H···O 172°)", "O": "1 C at 1.25 Å", "N1": "1 H at 1.04 Å and 2 C at 1.35 and 1.38 Å (C–N–C 126°)", "N2": "1 C at 1.16 Å", "N3": "2 C at 1.33 and 1.34 Å (118° apart)"}, "lowest_mixture_of_other_formulas": [{"formula": "C", "share_of_atoms": 0.464}, {"formula": "NH3", "space_group": "P2_13", "share_of_atoms": 0.286, "formation_energy_eV_per_atom": -0.365, "structure_is_from": "the Materials Project"}, {"formula": "NH3·H2O", "space_group": "Pbca", "share_of_atoms": 0.25, "formation_energy_eV_per_atom": -0.675}], "energy_above_that_mixture_meV_per_atom": 202}, "structure": {"cell": {"a": 6.581, "b": 6.687, "c": 13.063, "alpha": 81.61, "beta": 84.72, "gamma": 66.98}, "sites": [["C", "2i", -0.0029, 0.3927, 0.3571], ["C", "2i", 0.0115, 0.1206, 0.1928], ["C", "2i", 0.0617, 0.2242, 0.009], ["C", "2i", 0.1145, 0.0203, 0.2937], ["C", "2i", 0.1124, 0.1489, 0.3699], ["C", "2i", 0.1479, 0.1251, 0.1049], ["C", "2i", 0.1725, 0.671, 1.0019], ["C", "2i", 0.2009, 0.2342, 0.9212], ["C", "2i", 0.2156, 0.7885, 0.8186], ["C", "2i", 0.2297, 0.7949, 0.311], ["C", "2i", 0.2287, 0.0393, 0.4588], ["C", "2i", 0.3354, 0.7034, 0.4035], ["C", "2i", 0.3807, 0.8005, 0.735], ["H", "2i", 0.0238, 0.4645, 0.279], ["H", "2i", 0.0554, 0.4638, 0.4124], ["H", "2i", 0.1817, 0.5569, 0.6298], ["H", "2i", 0.2371, 0.6942, 0.2517], ["H", "2i", 0.2354, 0.1337, 0.5187], ["H", "2i", 0.3257, 0.0494, 0.1123], ["H", "2i", 0.3319, 0.7909, 0.659], ["H", "2i", 0.3959, 0.959, 0.7318], ["H", "2i", 0.4231, 0.5273, 0.4198], ["H", "2i", 0.4656, 0.6049, 0.9175], ["H", "2i", 0.4573, 0.3272, 0.2486], ["O", "2i", 0.2651, 0.5658, 0.0829], ["N", "2i", 0.2956, 0.6927, 0.9128], ["N", "2i", 0.3173, 0.2435, 0.85], ["N", "2i", 0.3367, 0.8232, 0.4766]], "relaxed_in": "r²SCAN+rVV10", "before_relaxation": {"source": "a measured one from the Crystallography Open Database", "space_group": "P-1", "cell": {"a": 6.704, "b": 6.846, "c": 13.273, "alpha": 81.31, "beta": 85.28, "gamma": 66.02}, "sites": [["C", "2i", 0.0036, 0.3866, 0.356], ["C", "2i", 0.0126, 0.1242, 0.1926], ["C", "2i", 0.0576, 0.2245, 0.0114], ["C", "2i", 0.1173, 0.0221, 0.293], ["C", "2i", 0.117, 0.1452, 0.368], ["C", "2i", 0.1453, 0.1267, 0.1059], ["C", "2i", 0.1742, 0.6698, 0.9998], ["C", "2i", 0.1948, 0.2294, 0.9235], ["C", "2i", 0.2107, 0.784, 0.8185], ["C", "2i", 0.2299, 0.7987, 0.3105], ["C", "2i", 0.2315, 0.0339, 0.4563], ["C", "2i", 0.3353, 0.7058, 0.4019], ["C", "2i", 0.3741, 0.791, 0.7365], ["H", "2i", 0.016, 0.452, 0.286], ["H", "2i", 0.062, 0.446, 0.404], ["H", "2i", 0.158, 0.563, 0.635], ["H", "2i", 0.234, 0.708, 0.258], ["H", "2i", 0.239, 0.115, 0.511], ["H", "2i", 0.306, 0.056, 0.113], ["H", "2i", 0.322, 0.795, 0.672], ["H", "2i", 0.397, 0.919, 0.738], ["H", "2i", 0.414, 0.549, 0.416], ["H", "2i", 0.447, 0.604, 0.916], ["H", "2i", 0.485, 0.333, 0.252], ["O", "2i", 0.2671, 0.5666, 0.0807], ["N", "2i", 0.2935, 0.6876, 0.9122], ["N", "2i", 0.3085, 0.2322, 0.8541], ["N", "2i", 0.3382, 0.8197, 0.4747]]}}, "measured": ["Measured at an unlisted temperature: a = 6.704 Å, b = 6.846 Å, c = 13.273 Å, α = 81.31°, β = 85.28° and γ = 66.02° (Wojtczak and Cody, Acta Crystallographica B, 1995; COD 2101393). The relaxed volume is 4.9% smaller. In the measured cell, the relaxed fractional coordinates put every atom but H within 0.12 Å of its measured place, and every H within 0.28 Å. A measured place of H is often rough, above all where it was found with X-rays, which hardly see H and put it too near the atom that it is bonded to."], "notes_on_the_results": {"notes": ["DFT reaches this structure both by itself and after a learned potential has taken the relaxation's first steps. No distortion of lower symmetry was looked for, except any that an order of spins or orbitals brings, so the crystal may be unstable against one.", "The strongest bonds, judged by their lengths, form separate C₁₃H₁₁ON₃ groups, and the shortest contact between those is H–O at 1.69 Å. Between atoms other than H it is O–N at 2.73 Å.", "No moments survive from a start with parallel spins.", "The band gap is indirect, from the zone-boundary point k = (0, 0, 0.5) to the zone-boundary point k = (0.5, 0, 0.5). The least direct gap lies at a point near k = (0.46, 0.02, −0.34). Here k is in the reciprocal axes of the conventional cell."]}, "run_times": {"relaxation_and_ground_state": ["The learned potential PET-MAD, first guess at the structure, which DFT may not use (56 atoms): 36 s on 4 vCPUs (AMD EPYC).", "r²SCAN+rVV10 single point, 2 runs (56 atoms, 18 k-points, spin-polarised): 10 to 11 s each on 16 vCPUs (AMD EPYC).", "r²SCAN+rVV10 relaxation, 4 runs (56 atoms): from 11 s (24 k-points, 2 steps) to 34 s (18 k-points, 15 steps) on 16 vCPUs (AMD EPYC), summing to 92 s.", "r²SCAN+rVV10 single point with band energies, 3 runs (56 atoms, 24 k-points): from 13 s (bands at 46 k-points) to 24 s (bands at 88 k-points) on 16 vCPUs (AMD EPYC), summing to 55 s.", "Together these used 47 vCPU-minutes."]}}